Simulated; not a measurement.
{"formula": "NiPtZn2", "space_group": "Fm-3m", "property": "magnetic ground state among collinear orders", "method": {"name": "r²SCAN", "program": "dft", "known_error": "On metals of V to Ni other than oxides and halides in our tests, it told rightly whether a magnet has a net moment or is an antiferromagnet in 82 of 96, made strong magnets' net moments 14% too large on average, and gave moments to 13 of 22 that have no magnetic order. Its competing phases and elements may have used any of our builds. Put on one zero, their energies agreed within 0.13 meV per atom in nine of ten, but about one magnetic run in fifty ended in another state."}, "notes": ["The moments are spins alone, and a site's is that within a sphere whose radius is about 0.4 of its atom's shortest bond.", "The values with spin–orbit coupling rest on a further run, with no atom moved and the spins started along c. All the others leave it out.", "The polarisation is averaged over about 0.1 eV.", "Moments that are too large can reverse the polarisation's sign, as they do in iron.", "In our tests r²SCAN made most magnetic metals' net moments too large, a few by over half. A weak moment can be several times too large, and even a large one may not be real."], "caution": "Some of these results are doubtful; see the notes after them.", "values": {"magnetic_order": "ferromagnetic", "kind_of_order_is_decided_in_this_method": true, "net_moment_μB_per_formula_unit": 0.34, "magnetisation_T": 0.077, "site_moments_μB": {"Ni": 0.32, "Pt": 0.06}, "spin_polarisation_at_fermi_level_percent": 3, "with_spin_orbit": {"sizes_of_spin_moments_μB": {"Ni": 0.35}, "net_spin_moment_μB_per_formula_unit": 0.38}, "without_it_on_the_same_k_points": {"sizes_of_spin_moments_μB": {"Ni": 0.37}, "net_spin_moment_μB_per_formula_unit": 0.4}, "list_of_orders": [{"order": "parallel spins", "energy_meV_per_magnetic_atom": 0}, {"order": "no moments", "energy_meV_per_magnetic_atom": 1.2}]}, "structure": {"cell": {"a": 5.926}, "sites": [["Ni", "4a", 0, 0, 0], ["Pt", "4b", 0.5, 0.5, 0.5], ["Zn", "8c", 0.25, 0.25, 0.25]], "relaxed_in": "r²SCAN", "starting_structure": "a calculated one from the Open Quantum Materials Database"}, "ground_state": {"method": "r²SCAN", "program": "dft", "energy_above_hull_meV_per_atom": 31}, "notes_on_the_results": {"notes": ["By their coarse meshes of k-points, the list's energies can be several meV off.", "The crystal lies 31 meV per atom above another structure of this formula, one from OQMD in space group I4/mmm.", "DFT often gives a metal weak moments that the real one lacks, so this one's may not be real.", "This is the lowest state found from four collinear starts. The list's distances and energies, per Ni, are from rougher runs with fewer k-points, on the structure relaxed from parallel spins. With the two compared states relaxed and with the full k-points, the best other state lies 6.6 meV per Ni higher."]}}